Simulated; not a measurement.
{"formula": "Cu2O(SeO3)", "space_group": "P2_1/c", "property": "electric field gradients and quadrupole couplings", "method": {"name": "r²SCAN", "program": "dft", "known_error": "In our tests on 74 crystals, none a known magnet or with a U, 83 quadrupole couplings lay typically 10% from the measured ones, but small ones can be far off, and in four salts with nearly degenerate d orbitals Fe's Mössbauer splittings were mostly 1.6 to 3 times too large."}, "notes": ["The gradients are for atoms at rest. Vzz is the tensor's principal value of largest size. A coupling is the size of eQVzz/h, for the isotope's tabulated quadrupole moment Q (Stone, IAEA, INDC(NDS)-0833, 2021). A site's number counts its element's sites in the structure's order.", "The gradients are those of the magnetic state, whose order, uneven filling of the orbitals or slight distortion can give a site a gradient or an asymmetry that the structure's symmetry forbids. Where it makes a site's atoms differ, the largest is given. An NQR line leaves out the hyperfine field of that order, which would split it.", "The remaining notes are on the crystal's structure and ground state.", "r²SCAN can choose the wrong magnetic order, or give one to a crystal that really has none."], "caution": "Some of these results are doubtful; see the notes after them.", "values": {"sites": {"Cu1": {"Vzz_1e21_V_per_m2": -4.08, "asymmetry": 0.11, "Vzz_axis": "at 90° to its shortest bond (to O)", "isotope": "63Cu", "quadrupole_coupling_size_MHz": 21.7, "highest_NQR_line_MHz": 10.9}, "Cu2": {"Vzz_1e21_V_per_m2": -5.14, "asymmetry": 0.4, "Vzz_axis": "at 88° to its shortest bond (to O)", "isotope": "63Cu", "quadrupole_coupling_size_MHz": 27.3, "highest_NQR_line_MHz": 14.0}, "Cu3": {"Vzz_1e21_V_per_m2": -11.9, "asymmetry": 0.29, "Vzz_axis": "at 89° to its shortest bond (to O)", "isotope": "63Cu", "quadrupole_coupling_size_MHz": 63.5, "highest_NQR_line_MHz": 32.2}, "Se": {"Vzz_1e21_V_per_m2": -37.1, "asymmetry": 0.1}, "O1": {"Vzz_1e21_V_per_m2": 13.1, "asymmetry": 0.57, "isotope": "17O", "quadrupole_coupling_size_MHz": 8.08, "highest_NQR_line_MHz": 2.3}, "O2": {"Vzz_1e21_V_per_m2": 1.34, "asymmetry": 0.87, "isotope": "17O", "quadrupole_coupling_size_MHz": 0.832, "highest_NQR_line_MHz": 0.225}, "O3": {"Vzz_1e21_V_per_m2": 14.0, "asymmetry": 0.53, "isotope": "17O", "quadrupole_coupling_size_MHz": 8.66, "highest_NQR_line_MHz": 2.48}, "O4": {"Vzz_1e21_V_per_m2": 13.9, "asymmetry": 0.36, "isotope": "17O", "quadrupole_coupling_size_MHz": 8.61, "highest_NQR_line_MHz": 2.52}}}, "structure": {"cell": {"a": 6.98, "b": 5.97, "c": 10.757, "beta": 128.04}, "sites": [["Cu", "2a", 0, 0, 0], ["Cu", "2b", 0.5, 0, 0], ["Cu", "4e", 0.0063, 0.2039, 0.2582], ["Se", "4e", 0.3334, 0.5769, 0.0972], ["O", "4e", 0.0884, 0.5626, 0.8974], ["O", "4e", 0.1526, 0.0331, 0.8996], ["O", "4e", 0.2357, 0.7162, 0.6551], ["O", "4e", 0.4534, 0.2142, 0.4022]], "relaxed_in": "r²SCAN", "starting_structure": "a calculated one from the Materials Project"}, "ground_state": {"method": "r²SCAN", "program": "dft", "energy_above_hull_meV_per_atom": 0, "magnetic_order": "antiferromagnetic"}, "notes_on_the_results": {"notes": ["By Löwdin's projections, Cu1's d orbitals hold 9.31 electrons, and dxy + dx²−y² − (dxz + dyz)/2 − dz² is −0.54, with z along the axis of Vzz; Cu2's d orbitals hold 9.31 electrons, and dxy + dx²−y² − (dxz + dyz)/2 − dz² is −0.54, with z along the axis of Vzz; Cu3's d orbitals hold 9.30 electrons, and dxy + dx²−y² − (dxz + dyz)/2 − dz² is −0.58, with z along the axis of Vzz. These counts move charge from anions to cations, so they compare only between sites with like neighbours, and to about 0.03 electron. A positive imbalance makes Vzz more positive, but uneven p orbitals, which aren't counted, often outweigh it.", "Where the asymmetry is near 1, Vzz's sign and axis say little.", "The remaining notes are on the crystal's structure and ground state.", "Without a U, the gap in r²SCAN of a compound with moments on an open d shell can be several times too narrow."]}, "run_times": {"this_property": ["r²SCAN single point with electric field gradients (28 atoms, 120 k-points, spin-polarised): 73 s on 16 vCPUs (AMD EPYC).", "r²SCAN single point (28 atoms, 120 k-points, spin-polarised): 90 s on 16 vCPUs (AMD EPYC).", "Together these used 43 vCPU-minutes."]}}